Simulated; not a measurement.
{"material": "amorphous Mg₀.₆Lu₀.₄O₁.₂ on 4H-SiC", "family": "amorphous insulators on GaN and silicon carbide", "design": {"channel": "4H-SiC", "host": "Mg", "guest": "Lu", "share": 0.4, "nitrogen": 0}, "what": "one periodic stack of amorphous Mg₀.₆Lu₀.₄O₁.₂ and 4H-SiC(0001), with two interfaces", "formula": "Lu20Mg30C120H24O72Si120", "method": "Quenched from the melt with the learned potential PET-MAD, and partly relaxed in r²SCAN with the channel's inner planes held. The barriers use this stack's line-up, HSE06 edges for the channel, and dielectric-dependent PBE0 edges for the vibrating glass. The channel is two mirrored halves, whose backs are capped with hydrogen and face each other across a gap.", "check_against_measurements": {"summary": "Barriers for holes were compared with 18 photoemission values from three groups, mostly of simple oxides on GaN. A change of insulator within one group's values was 0.63 eV off, against 1.03 eV for predicting no change, but among the metal oxides alone it was hardly better than predicting no change. Barriers for electrons failed the same check (1.6 eV off, no better than no change), and oxynitrides, the interface's own dipole and the other properties are unchecked.", "properties": {"barrier for holes": {"bar": "missed, with an error in a change of 0.63 eV, where 0.5 was allowed and predicting no change gives 1.03", "least_change_taken_as_resolved": "0.65 eV"}}, "failed": {"barrier for electrons": "an error in a change of 1.63 eV, against a bar of 0.50 and 1.60 for predicting no change"}}, "known_limit": "Against 12 measured cases on GaN and SiC, ten of this method's conduction edges were within about 0.8 eV, as often high as low. MgO's was about 3 eV too low, and that of an oxide of Al and Ti 1.5 eV too high. So a change in the barrier for electrons between insulators was no better than predicting none.", "caveats": ["By our own rule, a cell is partly crystallised if its cations' strongest Bragg peak is over half a perfect crystal's. Glassy ones have 0.15 to 0.4 of it, and some lie between.", "The hybrid's gaps of these glasses can miss those of real films by about 2 eV either way. Silica's is 9.9 eV against a measured 8.9 (Afanas'ev and Stesmans, 2000), and MgO's barriers on GaN are 2.3 eV for holes and 0.1 for electrons, against a measured 1.2 and 2.8 (Supardan and colleagues, 2019)."], "why_null": "On GaN, this method put the conduction edge about 3 eV too low for MgO, and 1.5 eV too high for an oxide of Al and Ti, so it gives no barrier for electrons for insulators like those.", "quench_ps": 13.8, "partly_crystallised": false, "strongest_bragg_peak_of_the_cations": 0.349, "barriers_ev": {"electrons": null, "holes": 2.428}, "r2scan_gap_at_one_k_point_ev": 2.362, "largest_force_left_ev_angstrom": 0.121, "structure_from_learned_potential": {"lattice_angstrom": [[9.228, 5.328, 0.0], [-9.228, 5.328, 0.0], [0.0, 0.0, 45.892]], "sites_fractional": [["Si", 0.0013, 0.5017, 0.5983], ["Si", 0.1675, 0.8366, 0.5986], ["Si", 0.9985, 0.0013, 0.5964], ["Si", 0.1663, 0.3351, 0.5969], ["Si", 0.3332, 0.6656, 0.5976], ["Si", 0.3333, 0.1673, 0.5967], ["Si", 0.5017, 0.5034, 0.5978], ["Si", 0.665, 0.8344, 0.5974], ["Si", 0.4971, 0.001, 0.5975], ["Si", 0.6689, 0.338, 0.5972], ["Si", 0.8325, 0.6653, 0.5977], ["Si", 0.8327, 0.1687, 0.5978], ["C", 0.1676, 0.6692, 0.5844], ["C", 0.3327, 0.0012, 0.5833], ["C", 0.1666, 0.1678, 0.5835], ["C", 0.334, 0.5006, 0.5835], ["C", 0.4988, 0.8347, 0.584], ["C", 0.5004, 0.3355, 0.5838], ["C", 0.6668, 0.6686, 0.5836], ["C", 0.8317, 0.0016, 0.5837], ["C", 0.6655, 0.1678, 0.5842], ["C", 0.8351, 0.5014, 0.5835], ["C", 1.0, 0.8339, 0.5841], ["C", 0.9995, 0.3339, 0.5837], ["Si", 0.1667, 0.6672, 0.5428], ["Si", 0.3331, 0.9999, 0.5423], ["Si", 0.1666, 0.1669, 0.5422], ["Si", 0.3335, 0.5002, 0.5423], ["Si", 0.4996, 0.8335, 0.5425], ["Si", 0.5001, 0.3339, 0.5424], ["Si", 0.6666, 0.6669, 0.5425], ["Si", 0.8329, 0.0002, 0.5423], ["Si", 0.6664, 0.1668, 0.5426], ["Si", 0.8338, 0.5003, 0.5424], ["Si", 0.0001, 0.8331, 0.5426], ["Si", 0.9997, 0.3334, 0.5425], ["C", 0.1667, 0.5, 0.5287], ["C", 0.3333, 0.8333, 0.5287], ["C", 0.1667, 1.0, 0.5287], ["C", 0.3333, 0.3333, 0.5287], ["C", 0.5, 0.6667, 0.5287], ["C", 0.5, 0.1667, 0.5287], ["C", 0.6667, 0.5, 0.5287], ["C", 0.8333, 0.8333, 0.5287], ["C", 0.6667, 1.0, 0.5287], ["C", 0.8333, 0.3333, 0.5287], ["C", 0.0, 0.6667, 0.5287], ["C", 0.0, 0.1667, 0.5287], ["Si", 0.1667, 0.5, 0.4874], ["Si", 0.3333, 0.8333, 0.4874], ["Si", 0.1667, 1.0, 0.4874], ["Si", 0.3333, 0.3333, 0.4874], ["Si", 0.5, 0.6667, 0.4874], ["Si", 0.5, 0.1667, 0.4874], ["Si", 0.6667, 0.5, 0.4874], ["Si", 0.8333, 0.8333, 0.4874], ["Si", 0.6667, 1.0, 0.4874], ["Si", 0.8333, 0.3333, 0.4874], ["Si", 0.0, 0.6667, 0.4874], ["Si", 0.0, 0.1667, 0.4874], ["C", 0.1667, 0.6667, 0.4737], ["C", 0.3333, 0.0, 0.4737], ["C", 0.1667, 0.1667, 0.4737], ["C", 0.3333, 0.5, 0.4737], ["C", 0.5, 0.8333, 0.4737], ["C", 0.5, 0.3333, 0.4737], ["C", 0.6667, 0.6667, 0.4737], ["C", 0.8333, 0.0, 0.4737], ["C", 0.6667, 0.1667, 0.4737], ["C", 0.8333, 0.5, 0.4737], ["C", 0.0, 0.8333, 0.4737], ["C", 0.0, 0.3333, 0.4737], ["Si", 0.1667, 0.6667, 0.4325], ["Si", 0.3333, 0.0, 0.4325], ["Si", 0.1667, 0.1667, 0.4325], ["Si", 0.3333, 0.5, 0.4325], ["Si", 0.5, 0.8333, 0.4325], ["Si", 0.5, 0.3333, 0.4325], ["Si", 0.6667, 0.6667, 0.4325], ["Si", 0.8333, 0.0, 0.4325], ["Si", 0.6667, 0.1667, 0.4325], ["Si", 0.8333, 0.5, 0.4325], ["Si", 0.0, 0.8333, 0.4325], ["Si", 0.0, 0.3333, 0.4325], ["C", 1.0, 0.5, 0.419], ["C", 0.1667, 0.8333, 0.419], ["C", 0.0, 0.0, 0.419], ["C", 0.1667, 0.3333, 0.419], ["C", 0.3333, 0.6667, 0.419], ["C", 0.3333, 0.1667, 0.419], ["C", 0.5, 0.5, 0.419], ["C", 0.6667, 0.8333, 0.419], ["C", 0.5, 1.0, 0.419], ["C", 0.6667, 0.3333, 0.419], ["C", 0.8333, 0.6667, 0.419], ["C", 0.8333, 0.1667, 0.419], ["Si", 1.0, 0.5, 0.3777], ["Si", 0.1667, 0.8333, 0.3777], ["Si", 0.0, 0.0, 0.3777], ["Si", 0.1667, 0.3333, 0.3777], ["Si", 0.3333, 0.6667, 0.3777], ["Si", 0.3333, 0.1667, 0.3777], ["Si", 0.5, 0.5, 0.3777], ["Si", 0.6667, 0.8333, 0.3777], ["Si", 0.5, 1.0, 0.3777], ["Si", 0.6667, 0.3333, 0.3777], ["Si", 0.8333, 0.6667, 0.3777], ["Si", 0.8333, 0.1667, 0.3777], ["C", 0.1667, 0.6667, 0.3639], ["C", 0.3333, 0.0, 0.3639], ["C", 0.1667, 0.1667, 0.3639], ["C", 0.3333, 0.5, 0.3639], ["C", 0.5, 0.8333, 0.3639], ["C", 0.5, 0.3333, 0.3639], ["C", 0.6667, 0.6667, 0.3639], ["C", 0.8333, 0.0, 0.3639], ["C", 0.6667, 0.1667, 0.3639], ["C", 0.8333, 0.5, 0.3639], ["C", 0.0, 0.8333, 0.3639], ["C", 0.0, 0.3333, 0.3639], ["H", 0.1667, 0.6667, 0.3406], ["H", 0.3333, 0.0, 0.3406], ["H", 0.1667, 0.1667, 0.3406], ["H", 0.3333, 0.5, 0.3406], ["H", 0.5, 0.8333, 0.3406], ["H", 0.5, 0.3333, 0.3406], ["H", 0.6667, 0.6667, 0.3406], ["H", 0.8333, 0.0, 0.3406], ["H", 0.6667, 0.1667, 0.3406], ["H", 0.8333, 0.5, 0.3406], ["H", 0.0, 0.8333, 0.3406], ["H", 0.0, 0.3333, 0.3406], ["Si", 0.998, 0.5018, 0.0005], ["Si", 0.1668, 0.8364, 0.0007], ["Si", 0.9988, 0.0023, 0.0006], ["Si", 0.1671, 0.3374, 0.9994], ["Si", 0.3319, 0.6689, 0.999], ["Si", 0.3311, 0.1681, 0.9986], ["Si", 0.4987, 0.5059, 0.999], ["Si", 0.6662, 0.8367, 0.0], ["Si", 0.4964, 0.0029, 0.0005], ["Si", 0.6642, 0.3344, 0.0003], ["Si", 0.8296, 0.6634, 0.0002], ["Si", 0.8323, 0.1655, 0.0012], ["C", 0.1657, 0.6679, 0.0135], ["C", 0.3315, 0.0029, 0.0142], ["C", 0.166, 0.1693, 0.0132], ["C", 0.3328, 0.5034, 0.0132], ["C", 0.4985, 0.8352, 0.0131], ["C", 0.498, 0.3364, 0.0126], ["C", 0.6663, 0.6693, 0.0134], ["C", 0.8323, 0.0004, 0.0144], ["C", 0.6656, 0.1682, 0.0137], ["C", 0.8311, 0.4996, 0.014], ["C", 0.9971, 0.8328, 0.0132], ["C", 0.9987, 0.3348, 0.0136], ["Si", 0.1668, 0.6668, 0.0548], ["Si", 0.333, 0.0006, 0.055], ["Si", 0.1669, 0.1673, 0.0546], ["Si", 0.3333, 0.5006, 0.0546], ["Si", 0.4995, 0.8333, 0.0547], ["Si", 0.4994, 0.3339, 0.0544], ["Si", 0.6666, 0.6671, 0.0548], ["Si", 0.8331, 0.9999, 0.0553], ["Si", 0.6664, 0.167, 0.055], ["Si", 0.8329, 0.4999, 0.0551], ["Si", 0.9994, 0.8332, 0.0548], ["Si", 1.0, 0.3337, 0.0549], ["C", 0.1667, 0.5, 0.0685], ["C", 0.3333, 0.8333, 0.0685], ["C", 0.1667, 1.0, 0.0685], ["C", 0.3333, 0.3333, 0.0685], ["C", 0.5, 0.6667, 0.0685], ["C", 0.5, 0.1667, 0.0685], ["C", 0.6667, 0.5, 0.0685], ["C", 0.8333, 0.8333, 0.0685], ["C", 0.6667, 1.0, 0.0685], ["C", 0.8333, 0.3333, 0.0685], ["C", 0.0, 0.6667, 0.0685], ["C", 0.0, 0.1667, 0.0685], ["Si", 0.1667, 0.5, 0.1097], ["Si", 0.3333, 0.8333, 0.1097], ["Si", 0.1667, 1.0, 0.1097], ["Si", 0.3333, 0.3333, 0.1097], ["Si", 0.5, 0.6667, 0.1097], ["Si", 0.5, 0.1667, 0.1097], ["Si", 0.6667, 0.5, 0.1097], ["Si", 0.8333, 0.8333, 0.1097], ["Si", 0.6667, 1.0, 0.1097], ["Si", 0.8333, 0.3333, 0.1097], ["Si", 0.0, 0.6667, 0.1097], ["Si", 0.0, 0.1667, 0.1097], ["C", 0.1667, 0.6667, 0.1235], ["C", 0.3333, 0.0, 0.1235], ["C", 0.1667, 0.1667, 0.1235], ["C", 0.3333, 0.5, 0.1235], ["C", 0.5, 0.8333, 0.1235], ["C", 0.5, 0.3333, 0.1235], ["C", 0.6667, 0.6667, 0.1235], ["C", 0.8333, 0.0, 0.1235], ["C", 0.6667, 0.1667, 0.1235], ["C", 0.8333, 0.5, 0.1235], ["C", 0.0, 0.8333, 0.1235], ["C", 0.0, 0.3333, 0.1235], ["Si", 0.1667, 0.6667, 0.1646], ["Si", 0.3333, 0.0, 0.1646], ["Si", 0.1667, 0.1667, 0.1646], ["Si", 0.3333, 0.5, 0.1646], ["Si", 0.5, 0.8333, 0.1646], ["Si", 0.5, 0.3333, 0.1646], ["Si", 0.6667, 0.6667, 0.1646], ["Si", 0.8333, 0.0, 0.1646], ["Si", 0.6667, 0.1667, 0.1646], ["Si", 0.8333, 0.5, 0.1646], ["Si", 0.0, 0.8333, 0.1646], ["Si", 0.0, 0.3333, 0.1646], ["C", 1.0, 0.5, 0.1782], ["C", 0.1667, 0.8333, 0.1782], ["C", 0.0, 0.0, 0.1782], ["C", 0.1667, 0.3333, 0.1782], ["C", 0.3333, 0.6667, 0.1782], ["C", 0.3333, 0.1667, 0.1782], ["C", 0.5, 0.5, 0.1782], ["C", 0.6667, 0.8333, 0.1782], ["C", 0.5, 1.0, 0.1782], ["C", 0.6667, 0.3333, 0.1782], ["C", 0.8333, 0.6667, 0.1782], ["C", 0.8333, 0.1667, 0.1782], ["Si", 1.0, 0.5, 0.2195], ["Si", 0.1667, 0.8333, 0.2195], ["Si", 0.0, 0.0, 0.2195], ["Si", 0.1667, 0.3333, 0.2195], ["Si", 0.3333, 0.6667, 0.2195], ["Si", 0.3333, 0.1667, 0.2195], ["Si", 0.5, 0.5, 0.2195], ["Si", 0.6667, 0.8333, 0.2195], ["Si", 0.5, 1.0, 0.2195], ["Si", 0.6667, 0.3333, 0.2195], ["Si", 0.8333, 0.6667, 0.2195], ["Si", 0.8333, 0.1667, 0.2195], ["C", 0.1667, 0.6667, 0.2332], ["C", 0.3333, 0.0, 0.2332], ["C", 0.1667, 0.1667, 0.2332], ["C", 0.3333, 0.5, 0.2332], ["C", 0.5, 0.8333, 0.2332], ["C", 0.5, 0.3333, 0.2332], ["C", 0.6667, 0.6667, 0.2332], ["C", 0.8333, 0.0, 0.2332], ["C", 0.6667, 0.1667, 0.2332], ["C", 0.8333, 0.5, 0.2332], ["C", 0.0, 0.8333, 0.2332], ["C", 0.0, 0.3333, 0.2332], ["H", 0.1667, 0.6667, 0.2565], ["H", 0.3333, 0.0, 0.2565], ["H", 0.1667, 0.1667, 0.2565], ["H", 0.3333, 0.5, 0.2565], ["H", 0.5, 0.8333, 0.2565], ["H", 0.5, 0.3333, 0.2565], ["H", 0.6667, 0.6667, 0.2565], ["H", 0.8333, 0.0, 0.2565], ["H", 0.6667, 0.1667, 0.2565], ["H", 0.8333, 0.5, 0.2565], ["H", 0.0, 0.8333, 0.2565], ["H", 0.0, 0.3333, 0.2565], ["Mg", 0.3271, 0.8405, 0.9397], ["O", 0.6383, 0.1718, 0.6821], ["O", 0.3331, 0.1654, 0.6328], ["Mg", 0.4958, 0.6576, 0.6633], ["Mg", 0.0386, 0.3987, 0.8273], ["Lu", 0.2641, 0.3083, 0.8951], ["Mg", 0.8412, 0.8241, 0.9445], ["O", 0.4946, 0.3357, 0.6835], ["O", 0.4225, 0.4948, 0.7486], ["O", 0.3246, 0.4867, 0.6839], ["Mg", 0.5582, 0.6118, 0.8301], ["O", 0.9268, 0.7199, 0.7376], ["O", 0.8344, 0.0555, 0.8656], ["O", 0.1832, 0.6713, 0.6843], ["Mg", 0.5071, 0.1896, 0.6541], ["O", 0.8236, 0.6499, 0.9636], ["O", 0.6769, 0.0516, 0.7977], ["Mg", 0.1526, 0.0002, 0.6563], ["O", 0.2702, 0.9121, 0.794], ["O", 0.9268, 0.444, 0.8544], ["Lu", 0.6341, 0.8465, 0.7822], ["Mg", 0.3301, 0.0317, 0.759], ["O", 0.9946, 0.0019, 0.6323], ["Lu", 0.5389, 0.4337, 0.7775], ["O", 0.6664, 0.3366, 0.964], ["O", 0.4135, 0.7438, 0.7706], ["Lu", 0.51, 0.6843, 0.9288], ["Lu", 0.2052, 0.2496, 0.8252], ["O", 0.0033, 0.8328, 0.9183], ["O", 0.6735, 0.8463, 0.964], ["Lu", 0.2601, 0.4996, 0.776], ["O", 0.8094, 0.4798, 0.6883], ["Mg", 0.6759, 0.0097, 0.8389], ["Lu", 0.8374, 0.5582, 0.8292], ["O", 0.1804, 0.8527, 0.6344], ["Lu", 0.6393, 0.3067, 0.7139], ["O", 0.3139, 0.5276, 0.9061], ["O", 0.1624, 0.3449, 0.964], ["Mg", 0.167, 0.5047, 0.6596], ["O", 0.1185, 0.2702, 0.7404], ["O", 0.3236, 0.997, 0.9126], ["Mg", 0.8296, 0.8235, 0.6524], ["Mg", 0.6497, 0.01, 0.9418], ["O", 0.3352, 0.6604, 0.6334], ["O", 0.9936, 0.3468, 0.6826], ["O", 0.9947, 0.0037, 0.9647], ["Mg", 0.6303, 0.4748, 0.9421], ["Lu", 0.1918, 0.5792, 0.8748], ["O", 0.9916, 0.5039, 0.9644], ["O", 0.6029, 0.1295, 0.8599], ["O", 0.6818, 0.6895, 0.6833], ["O", 0.1076, 0.0617, 0.799], ["O", 0.5077, 0.5253, 0.9634], ["Lu", 0.8391, 0.2415, 0.8822], ["Lu", 0.3555, 0.8017, 0.8167], ["O", 0.25, 0.8671, 0.7332], ["Lu", 0.9988, 0.6807, 0.6962], ["O", 0.4612, 0.2375, 0.7491], ["O", 0.3288, 0.1607, 0.9633], ["O", 0.0041, 0.4959, 0.6335], ["Lu", 0.9897, 0.3596, 0.7276], ["Mg", 0.3212, 0.8118, 0.6547], ["Mg", 0.67, 0.5138, 0.6611], ["O", 0.6939, 0.385, 0.8017], ["Mg", 0.8636, 0.7629, 0.7739], ["Lu", 0.0081, 0.173, 0.664], ["O", 0.6641, 0.8358, 0.6334], ["Mg", 0.4606, 0.9712, 0.886], ["O", 0.4876, 0.0008, 0.6339], ["Lu", 0.321, 0.3353, 0.7146], ["Lu", 0.5467, 0.3037, 0.8673], ["O", 0.1702, 0.3374, 0.6328], ["Lu", 0.9109, 0.9172, 0.8842], ["Mg", 0.8382, 0.3535, 0.6578], ["O", 0.9785, 0.7119, 0.798], ["O", 0.7205, 0.7685, 0.9098], ["Mg", 0.3389, 0.3381, 0.6545], ["O", 0.3281, 0.6713, 0.963], ["O", 0.7814, 0.2807, 0.7442], ["O", 0.9892, 0.8591, 0.6818], ["O", 0.2986, 0.8114, 0.8623], ["O", 0.6803, 0.184, 0.9174], ["O", 0.5031, 0.5051, 0.6337], ["O", 0.0639, 0.2992, 0.7963], ["Mg", 0.1584, 0.5037, 0.9391], ["O", 0.6501, 0.5219, 0.8525], ["O", 0.6754, 0.6612, 0.7931], ["Mg", 0.1518, 0.8403, 0.8881], ["O", 0.3906, 0.4355, 0.8081], ["O", 0.4925, 0.008, 0.9649], ["O", 0.1911, 0.1714, 0.6812], ["O", 0.5581, 0.7982, 0.8287], ["O", 0.4983, 0.8651, 0.9161], ["O", 0.3313, 0.2304, 0.8591], ["Mg", 0.1644, 0.0096, 0.9382], ["Mg", 0.1031, 0.7317, 0.763], ["O", 0.8233, 0.6597, 0.6329], ["O", 0.2097, 0.5839, 0.8205], ["Mg", 0.0107, 0.6812, 0.9419], ["O", 0.0214, 0.8443, 0.8566], ["O", 0.8307, 0.1571, 0.9651], ["O", 0.8297, 0.17, 0.6339], ["O", 0.1685, 0.8387, 0.965], ["O", 0.1307, 0.5647, 0.7473], ["O", 0.6719, 0.3447, 0.633], ["Mg", 0.0092, 0.1228, 0.7714], ["Lu", 0.8324, 0.8434, 0.7131], ["O", 0.987, 0.3343, 0.9177], ["Mg", 0.108, 0.8992, 0.8174], ["Mg", 0.8317, 0.3216, 0.9448], ["Mg", 0.7084, 0.2318, 0.7827], ["O", 0.0859, 0.1151, 0.9105], ["O", 0.8368, 0.9243, 0.7583], ["Mg", 0.0097, 0.1832, 0.9425], ["Mg", 0.4862, 0.1683, 0.9364], ["Lu", 0.6546, 0.9983, 0.6648], ["O", 0.1443, 0.6661, 0.9134], ["Lu", 0.329, 0.7317, 0.7206], ["O", 0.4757, 0.822, 0.6846], ["O", 0.8318, 0.0074, 0.6875], ["O", 0.1408, 0.3504, 0.8599], ["O", 0.504, 0.343, 0.9108]]}, "structure_after_r2scan": {"lattice_angstrom": [[9.228, 5.328, 0.0], [-9.228, 5.328, 0.0], [0.0, 0.0, 45.892]], "sites_fractional": [["Si", 0.0006, 0.5001, 0.5985], ["Si", 0.1674, 0.8338, 0.5984], ["Si", 0.9982, 0.9992, 0.5959], ["Si", 0.1658, 0.333, 0.5966], ["Si", 0.3328, 0.6632, 0.5975], ["Si", 0.3333, 0.1648, 0.5961], ["Si", 0.5013, 0.5006, 0.5974], ["Si", 0.6643, 0.8315, 0.597], ["Si", 0.4969, 0.9983, 0.5972], ["Si", 0.6676, 0.335, 0.5968], ["Si", 0.8327, 0.6631, 0.5977], ["Si", 0.8321, 0.1661, 0.5974], ["C", 0.167, 0.6668, 0.5845], ["C", 0.3324, 0.9987, 0.5832], ["C", 0.1664, 0.166, 0.5833], ["C", 0.3338, 0.4988, 0.5835], ["C", 0.4984, 0.8322, 0.5839], ["C", 0.5, 0.3334, 0.5835], ["C", 0.667, 0.6664, 0.5836], ["C", 0.8312, 0.9992, 0.5835], ["C", 0.6651, 0.1655, 0.584], ["C", 0.8346, 0.4993, 0.5835], ["C", 0.9999, 0.8319, 0.5841], ["C", 0.999, 0.3326, 0.5837], ["Si", 0.1665, 0.6667, 0.5429], ["Si", 0.333, 0.9994, 0.5423], ["Si", 0.1667, 0.1666, 0.5422], ["Si", 0.3335, 0.4999, 0.5424], ["Si", 0.4995, 0.8331, 0.5425], ["Si", 0.5, 0.3335, 0.5423], ["Si", 0.6667, 0.6665, 0.5425], ["Si", 0.8327, 0.9998, 0.5423], ["Si", 0.6663, 0.1663, 0.5426], ["Si", 0.8338, 0.5, 0.5425], ["Si", 0.0, 0.8326, 0.5427], ["Si", 0.9996, 0.3333, 0.5426], ["C", 0.1667, 0.5, 0.5287], ["C", 0.3333, 0.8333, 0.5287], ["C", 0.1667, 1.0, 0.5287], ["C", 0.3333, 0.3333, 0.5287], ["C", 0.5, 0.6667, 0.5287], ["C", 0.5, 0.1667, 0.5287], ["C", 0.6667, 0.5, 0.5287], ["C", 0.8333, 0.8333, 0.5287], ["C", 0.6667, 1.0, 0.5287], ["C", 0.8333, 0.3333, 0.5287], ["C", 0.0, 0.6667, 0.5287], ["C", 0.0, 0.1667, 0.5287], ["Si", 0.1667, 0.5, 0.4874], ["Si", 0.3333, 0.8333, 0.4874], ["Si", 0.1667, 1.0, 0.4874], ["Si", 0.3333, 0.3333, 0.4874], ["Si", 0.5, 0.6667, 0.4874], ["Si", 0.5, 0.1667, 0.4874], ["Si", 0.6667, 0.5, 0.4874], ["Si", 0.8333, 0.8333, 0.4874], ["Si", 0.6667, 1.0, 0.4874], ["Si", 0.8333, 0.3333, 0.4874], ["Si", 0.0, 0.6667, 0.4874], ["Si", 0.0, 0.1667, 0.4874], ["C", 0.1667, 0.6667, 0.4737], ["C", 0.3333, 0.0, 0.4737], ["C", 0.1667, 0.1667, 0.4737], ["C", 0.3333, 0.5, 0.4737], ["C", 0.5, 0.8333, 0.4737], ["C", 0.5, 0.3333, 0.4737], ["C", 0.6667, 0.6667, 0.4737], ["C", 0.8333, 0.0, 0.4737], ["C", 0.6667, 0.1667, 0.4737], ["C", 0.8333, 0.5, 0.4737], ["C", 0.0, 0.8333, 0.4737], ["C", 0.0, 0.3333, 0.4737], ["Si", 0.1667, 0.6667, 0.4325], ["Si", 0.3333, 0.0, 0.4325], ["Si", 0.1667, 0.1667, 0.4325], ["Si", 0.3333, 0.5, 0.4325], ["Si", 0.5, 0.8333, 0.4325], ["Si", 0.5, 0.3333, 0.4325], ["Si", 0.6667, 0.6667, 0.4325], ["Si", 0.8333, 0.0, 0.4325], ["Si", 0.6667, 0.1667, 0.4325], ["Si", 0.8333, 0.5, 0.4325], ["Si", 0.0, 0.8333, 0.4325], ["Si", 0.0, 0.3333, 0.4325], ["C", 1.0, 0.5, 0.419], ["C", 0.1667, 0.8333, 0.419], ["C", 0.0, 0.0, 0.419], ["C", 0.1667, 0.3333, 0.419], ["C", 0.3333, 0.6667, 0.419], ["C", 0.3333, 0.1667, 0.419], ["C", 0.5, 0.5, 0.419], ["C", 0.6667, 0.8333, 0.419], ["C", 0.5, 1.0, 0.419], ["C", 0.6667, 0.3333, 0.419], ["C", 0.8333, 0.6667, 0.419], ["C", 0.8333, 0.1667, 0.419], ["Si", 1.0, 0.5, 0.3777], ["Si", 0.1667, 0.8333, 0.3777], ["Si", 0.0, 0.0, 0.3777], ["Si", 0.1667, 0.3333, 0.3777], ["Si", 0.3333, 0.6667, 0.3777], ["Si", 0.3333, 0.1667, 0.3777], ["Si", 0.5, 0.5, 0.3777], ["Si", 0.6667, 0.8333, 0.3777], ["Si", 0.5, 1.0, 0.3777], ["Si", 0.6667, 0.3333, 0.3777], ["Si", 0.8333, 0.6667, 0.3777], ["Si", 0.8333, 0.1667, 0.3777], ["C", 0.1667, 0.6667, 0.3639], ["C", 0.3333, 0.0, 0.3639], ["C", 0.1667, 0.1667, 0.3639], ["C", 0.3333, 0.5, 0.3639], ["C", 0.5, 0.8333, 0.3639], ["C", 0.5, 0.3333, 0.3639], ["C", 0.6667, 0.6667, 0.3639], ["C", 0.8333, 0.0, 0.3639], ["C", 0.6667, 0.1667, 0.3639], ["C", 0.8333, 0.5, 0.3639], ["C", 0.0, 0.8333, 0.3639], ["C", 0.0, 0.3333, 0.3639], ["H", 0.1667, 0.6667, 0.3406], ["H", 0.3333, 0.0, 0.3406], ["H", 0.1667, 0.1667, 0.3406], ["H", 0.3333, 0.5, 0.3406], ["H", 0.5, 0.8333, 0.3406], ["H", 0.5, 0.3333, 0.3406], ["H", 0.6667, 0.6667, 0.3406], ["H", 0.8333, 0.0, 0.3406], ["H", 0.6667, 0.1667, 0.3406], ["H", 0.8333, 0.5, 0.3406], ["H", 0.0, 0.8333, 0.3406], ["H", 0.0, 0.3333, 0.3406], ["Si", 0.9992, 0.4999, 0.0006], ["Si", 0.1685, 0.835, 0.0006], ["Si", 0.0003, 0.0008, 0.0004], ["Si", 0.1682, 0.3353, 0.9996], ["Si", 0.3337, 0.6675, 0.9992], ["Si", 0.3323, 0.1664, 0.9984], ["Si", 0.4998, 0.504, 0.999], ["Si", 0.6676, 0.8351, 1.0], ["Si", 0.4979, 0.0015, 0.0004], ["Si", 0.6659, 0.3324, 0.0002], ["Si", 0.831, 0.6621, 0.0002], ["Si", 0.834, 0.1642, 0.001], ["C", 0.1669, 0.6667, 0.0135], ["C", 0.3329, 0.0016, 0.014], ["C", 0.1673, 0.1676, 0.0131], ["C", 0.3339, 0.5017, 0.0133], ["C", 0.5, 0.8342, 0.0131], ["C", 0.4993, 0.3347, 0.0124], ["C", 0.6675, 0.668, 0.0134], ["C", 0.8338, 0.9993, 0.0142], ["C", 0.6671, 0.1666, 0.0136], ["C", 0.8323, 0.4983, 0.014], ["C", 0.9987, 0.8318, 0.0131], ["C", 0.9999, 0.3334, 0.0136], ["Si", 0.1669, 0.6665, 0.0547], ["Si", 0.3332, 0.0004, 0.0548], ["Si", 0.167, 0.1669, 0.0545], ["Si", 0.3335, 0.5003, 0.0545], ["Si", 0.4998, 0.8332, 0.0546], ["Si", 0.4994, 0.3334, 0.0542], ["Si", 0.6668, 0.6669, 0.0547], ["Si", 0.8333, 0.9997, 0.0551], ["Si", 0.6667, 0.1667, 0.0549], ["Si", 0.833, 0.4996, 0.055], ["Si", 0.9995, 0.8329, 0.0547], ["Si", 1.0, 0.3333, 0.0548], ["C", 0.1667, 0.5, 0.0685], ["C", 0.3333, 0.8333, 0.0685], ["C", 0.1667, 1.0, 0.0685], ["C", 0.3333, 0.3333, 0.0685], ["C", 0.5, 0.6667, 0.0685], ["C", 0.5, 0.1667, 0.0685], ["C", 0.6667, 0.5, 0.0685], ["C", 0.8333, 0.8333, 0.0685], ["C", 0.6667, 1.0, 0.0685], ["C", 0.8333, 0.3333, 0.0685], ["C", 0.0, 0.6667, 0.0685], ["C", 0.0, 0.1667, 0.0685], ["Si", 0.1667, 0.5, 0.1097], ["Si", 0.3333, 0.8333, 0.1097], ["Si", 0.1667, 1.0, 0.1097], ["Si", 0.3333, 0.3333, 0.1097], ["Si", 0.5, 0.6667, 0.1097], ["Si", 0.5, 0.1667, 0.1097], ["Si", 0.6667, 0.5, 0.1097], ["Si", 0.8333, 0.8333, 0.1097], ["Si", 0.6667, 1.0, 0.1097], ["Si", 0.8333, 0.3333, 0.1097], ["Si", 0.0, 0.6667, 0.1097], ["Si", 0.0, 0.1667, 0.1097], ["C", 0.1667, 0.6667, 0.1235], ["C", 0.3333, 0.0, 0.1235], ["C", 0.1667, 0.1667, 0.1235], ["C", 0.3333, 0.5, 0.1235], ["C", 0.5, 0.8333, 0.1235], ["C", 0.5, 0.3333, 0.1235], ["C", 0.6667, 0.6667, 0.1235], ["C", 0.8333, 0.0, 0.1235], ["C", 0.6667, 0.1667, 0.1235], ["C", 0.8333, 0.5, 0.1235], ["C", 0.0, 0.8333, 0.1235], ["C", 0.0, 0.3333, 0.1235], ["Si", 0.1667, 0.6667, 0.1646], ["Si", 0.3333, 0.0, 0.1646], ["Si", 0.1667, 0.1667, 0.1646], ["Si", 0.3333, 0.5, 0.1646], ["Si", 0.5, 0.8333, 0.1646], ["Si", 0.5, 0.3333, 0.1646], ["Si", 0.6667, 0.6667, 0.1646], ["Si", 0.8333, 0.0, 0.1646], ["Si", 0.6667, 0.1667, 0.1646], ["Si", 0.8333, 0.5, 0.1646], ["Si", 0.0, 0.8333, 0.1646], ["Si", 0.0, 0.3333, 0.1646], ["C", 1.0, 0.5, 0.1782], ["C", 0.1667, 0.8333, 0.1782], ["C", 0.0, 0.0, 0.1782], ["C", 0.1667, 0.3333, 0.1782], ["C", 0.3333, 0.6667, 0.1782], ["C", 0.3333, 0.1667, 0.1782], ["C", 0.5, 0.5, 0.1782], ["C", 0.6667, 0.8333, 0.1782], ["C", 0.5, 1.0, 0.1782], ["C", 0.6667, 0.3333, 0.1782], ["C", 0.8333, 0.6667, 0.1782], ["C", 0.8333, 0.1667, 0.1782], ["Si", 1.0, 0.5, 0.2195], ["Si", 0.1667, 0.8333, 0.2195], ["Si", 0.0, 0.0, 0.2195], ["Si", 0.1667, 0.3333, 0.2195], ["Si", 0.3333, 0.6667, 0.2195], ["Si", 0.3333, 0.1667, 0.2195], ["Si", 0.5, 0.5, 0.2195], ["Si", 0.6667, 0.8333, 0.2195], ["Si", 0.5, 1.0, 0.2195], ["Si", 0.6667, 0.3333, 0.2195], ["Si", 0.8333, 0.6667, 0.2195], ["Si", 0.8333, 0.1667, 0.2195], ["C", 0.1667, 0.6667, 0.2332], ["C", 0.3333, 0.0, 0.2332], ["C", 0.1667, 0.1667, 0.2332], ["C", 0.3333, 0.5, 0.2332], ["C", 0.5, 0.8333, 0.2332], ["C", 0.5, 0.3333, 0.2332], ["C", 0.6667, 0.6667, 0.2332], ["C", 0.8333, 0.0, 0.2332], ["C", 0.6667, 0.1667, 0.2332], ["C", 0.8333, 0.5, 0.2332], ["C", 0.0, 0.8333, 0.2332], ["C", 0.0, 0.3333, 0.2332], ["H", 0.1667, 0.6667, 0.2565], ["H", 0.3333, 0.0, 0.2565], ["H", 0.1667, 0.1667, 0.2565], ["H", 0.3333, 0.5, 0.2565], ["H", 0.5, 0.8333, 0.2565], ["H", 0.5, 0.3333, 0.2565], ["H", 0.6667, 0.6667, 0.2565], ["H", 0.8333, 0.0, 0.2565], ["H", 0.6667, 0.1667, 0.2565], ["H", 0.8333, 0.5, 0.2565], ["H", 0.0, 0.8333, 0.2565], ["H", 0.0, 0.3333, 0.2565], ["Mg", 0.3316, 0.8367, 0.94], ["O", 0.6401, 0.1642, 0.6815], ["O", 0.3341, 0.1622, 0.6323], ["Mg", 0.4965, 0.653, 0.6632], ["Mg", 0.0564, 0.3795, 0.8264], ["Lu", 0.2791, 0.3014, 0.8955], ["Mg", 0.8446, 0.822, 0.9443], ["O", 0.4918, 0.3226, 0.684], ["O", 0.4399, 0.4646, 0.7488], ["O", 0.326, 0.4813, 0.6829], ["Mg", 0.5833, 0.6053, 0.8309], ["O", 0.9306, 0.6977, 0.734], ["O", 0.8521, 0.0531, 0.8636], ["O", 0.1872, 0.6725, 0.686], ["Mg", 0.5065, 0.1828, 0.654], ["O", 0.8262, 0.6484, 0.9636], ["O", 0.6958, 0.0451, 0.7954], ["Mg", 0.1534, 0.9974, 0.6553], ["O", 0.3294, 0.9386, 0.8056], ["O", 0.9471, 0.4322, 0.8545], ["Lu", 0.6535, 0.839, 0.7821], ["Mg", 0.33, 0.0325, 0.7695], ["O", 0.9943, 0.9991, 0.6318], ["Lu", 0.5628, 0.4244, 0.7795], ["O", 0.6697, 0.3324, 0.9639], ["O", 0.4366, 0.7295, 0.7682], ["Lu", 0.515, 0.681, 0.9293], ["Lu", 0.2354, 0.24, 0.8247], ["O", 0.0073, 0.8259, 0.9177], ["O", 0.6758, 0.8435, 0.9638], ["Lu", 0.2765, 0.485, 0.7749], ["O", 0.8002, 0.4649, 0.6863], ["Mg", 0.6909, 0.0071, 0.8369], ["Lu", 0.8639, 0.5508, 0.828], ["O", 0.1789, 0.8458, 0.6344], ["Lu", 0.6452, 0.2963, 0.7144], ["O", 0.3192, 0.5176, 0.9075], ["O", 0.1645, 0.3408, 0.9643], ["Mg", 0.1688, 0.5022, 0.6595], ["O", 0.1291, 0.265, 0.7391], ["O", 0.3293, 0.9907, 0.9118], ["Mg", 0.8288, 0.8219, 0.6522], ["Mg", 0.6535, 0.0082, 0.9421], ["O", 0.3343, 0.6576, 0.6334], ["O", 0.9952, 0.3438, 0.6819], ["O", 0.9976, 0.0005, 0.9643], ["Mg", 0.636, 0.4731, 0.9431], ["Lu", 0.1854, 0.5561, 0.8773], ["O", 0.9942, 0.5001, 0.9643], ["O", 0.6159, 0.1179, 0.8599], ["O", 0.6831, 0.6812, 0.683], ["O", 0.1682, 0.0638, 0.7921], ["O", 0.5103, 0.5225, 0.9634], ["Lu", 0.845, 0.2299, 0.8818], ["Lu", 0.3697, 0.7801, 0.8183], ["O", 0.2654, 0.8707, 0.7414], ["Lu", 0.9892, 0.6649, 0.6888], ["O", 0.51, 0.2176, 0.7572], ["O", 0.3305, 0.1576, 0.9629], ["O", 0.0027, 0.496, 0.6339], ["Lu", 0.0023, 0.3558, 0.7268], ["Mg", 0.3225, 0.8084, 0.6552], ["Mg", 0.6659, 0.5042, 0.6603], ["O", 0.7319, 0.3864, 0.7999], ["Mg", 0.8809, 0.7506, 0.7722], ["Lu", 0.0072, 0.1681, 0.6634], ["O", 0.6625, 0.8305, 0.6331], ["Mg", 0.4638, 0.9573, 0.885], ["O", 0.488, 0.9957, 0.6337], ["Lu", 0.3253, 0.3328, 0.7125], ["Lu", 0.5665, 0.2955, 0.8696], ["O", 0.1689, 0.3339, 0.6324], ["Lu", 0.9231, 0.9133, 0.8838], ["Mg", 0.8343, 0.342, 0.6569], ["O", 0.0071, 0.7132, 0.796], ["O", 0.7259, 0.7675, 0.9091], ["Mg", 0.3371, 0.3321, 0.6533], ["O", 0.3324, 0.6696, 0.9631], ["O", 0.7959, 0.2757, 0.7421], ["O", 0.9935, 0.8582, 0.6809], ["O", 0.3024, 0.7825, 0.8633], ["O", 0.6861, 0.1849, 0.9165], ["O", 0.5027, 0.4997, 0.6335], ["O", 0.0912, 0.2788, 0.7967], ["Mg", 0.1642, 0.4997, 0.9405], ["O", 0.6759, 0.5104, 0.8521], ["O", 0.6995, 0.6546, 0.7933], ["Mg", 0.1586, 0.8291, 0.8881], ["O", 0.4149, 0.4317, 0.8094], ["O", 0.4956, 0.0063, 0.9647], ["O", 0.1904, 0.1677, 0.6799], ["O", 0.5789, 0.7908, 0.8284], ["O", 0.5041, 0.8618, 0.9165], ["O", 0.353, 0.2219, 0.8602], ["Mg", 0.1678, 0.0028, 0.9384], ["Mg", 0.0938, 0.7009, 0.7587], ["O", 0.8259, 0.6575, 0.6332], ["O", 0.2107, 0.5666, 0.8146], ["Mg", 0.0141, 0.6771, 0.9424], ["O", 0.0379, 0.8464, 0.8554], ["O", 0.8345, 0.1564, 0.9647], ["O", 0.8289, 0.1652, 0.6336], ["O", 0.1713, 0.8366, 0.9648], ["O", 0.1515, 0.5565, 0.7464], ["O", 0.6685, 0.3384, 0.6326], ["Mg", 0.0375, 0.1133, 0.7698], ["Lu", 0.8387, 0.8343, 0.7124], ["O", 0.9954, 0.3332, 0.9167], ["Mg", 0.1379, 0.8944, 0.8175], ["Mg", 0.8373, 0.3206, 0.9442], ["Mg", 0.6886, 0.2098, 0.7784], ["O", 0.093, 0.1108, 0.9102], ["O", 0.8606, 0.9164, 0.7581], ["Mg", 0.0162, 0.1805, 0.9423], ["Mg", 0.4907, 0.1646, 0.9371], ["Lu", 0.6545, 0.9905, 0.6644], ["O", 0.1467, 0.6581, 0.9143], ["Lu", 0.3401, 0.7425, 0.7235], ["O", 0.4768, 0.8177, 0.6849], ["O", 0.8319, 0.995, 0.6861], ["O", 0.1684, 0.3452, 0.8588], ["O", 0.5133, 0.3421, 0.9116]]}, "definitions": "The barrier for holes is the channel's valence edge less the insulator's, and that for electrons is the insulator's conduction edge less the channel's. By our own rule, the glass's valence edge passes over one filled level for every 20 anions, which in oxides usually puts it 0.2 to 0.7 eV under the highest, and with nitrogen can put it further. Its conduction edge passes over up to as many empty levels that are spread over fewer than ten atoms.", "run_times": ["r²SCAN and HSE06 on the channel's crystal (8 atoms): 8 s on 16 vCPUs (Intel Xeon).", "melt, quench and vibrations of the glass with PET-MAD, 6 runs (110 atoms): 1,781 to 2,614 s each on 4 vCPUs (AMD EPYC).", "r²SCAN relaxation of the glass in the DFT code, 6 runs (110 atoms): 195 to 637 s each on 16 vCPUs (Intel Xeon).", "levels of the glass in the DFT code, once with HSE06 and twice with dielectric-dependent PBE0, 6 runs (110 atoms): 426 to 888 s each on 16 vCPUs (AMD EPYC, Intel Xeon).", "melt and quench of the insulator on the channel with PET-MAD, 10 runs (290 atoms): 672 to 1,357 s each on 16 vCPUs (AMD EPYC, Intel Xeon).", "r²SCAN relaxation of the stack in the DFT code, 10 runs (386 atoms): 282 to 606 s each on 16 vCPUs (Intel Xeon)."]}